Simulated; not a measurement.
{"formula": "K2LaCeS4", "space_group": "P2/m", "property": "orbital make-up of the electronic states", "method": {"name": "r²SCAN+rVV10, with Löwdin's projections of the states", "program": "our DFT code", "known_error": "In our tests on 61 crystals, our DFT code and VASP agreed within 0.05 eV on a centre and 1 point on a share nine times in ten, but another choice of orbitals often changes a share by 10 to 60% of itself, and typically moves a centre by 0.1 eV, or by 0.3 for an early metal's d and 0.7 for a metal's p."}, "notes": ["Our DFT code projects the states on free atoms' orbitals, made orthogonal by Löwdin's method, and our own script averages over energy, so counts and shares are approximate.", "A shell's centre is the mean energy of the middle 80% of its filled states, over all its element's atoms, and its marks are the means around their 10% and 90% points. Its count includes its share of the bonds, so a formally empty shell has one too.", "Energies are from the valence-band top, and states are counted down to −12 eV, or −17 for K 3p, La 5d, Ce 5d and S 3p. A shell may have gaps between its marks, so its centre is a mean and needn't be a level. Weight in a distant band can pull a mark far out, and the centre too.", "The shares of the highest filled and the lowest empty state are means over any states that are degenerate with them. Those within 0.3 eV can differ, since a flatter band nearby can outweigh that state.", "The rest of the states lies in shells that aren't named, such as most elements' outer s, or in no orbital, as between the atoms. Most metals' empty p shells aren't projected on, so their neighbours' counts and shares take in part of that weight.", "The d shells of La and Ce are wide enough to take in part of the neighbours' states, so their weight in the filled states can be too high.", "The f shell of La is empty in the free atom, so its count is mixed in from other states, and its weight in the filled states depends much on the projection.", "These states are calculated without spin–orbit coupling, which would split Ce 4f.", "The remaining notes are on the crystal's structure and ground state.", "r²SCAN leaves the 4f electron of trivalent Ce at the Fermi level, which can make an insulator a metal. A partly filled 4f shell has several states in r²SCAN, and a calculation can end in one that is up to 0.1 eV per atom above the lowest.", "r²SCAN+rVV10 can choose the wrong magnetic order, or give one to a crystal that really has none."], "caution": "The crystal's structure or ground state is in some doubt; see the notes after the results.", "structure": {"cell": {"a": 7.353, "b": 4.248, "c": 7.655, "beta": 108.7}, "sites": [["K", "1a", 0, 0, 0], ["K", "1e", 0.5, 0.5, 0], ["La", "1f", 0, 0.5, 0.5], ["Ce", "1g", 0.5, 0, 0.5], ["S", "2m", 0.2396, 0, 0.7116], ["S", "2n", 0.2655, 0.5, 0.2893]], "relaxed_in": "r²SCAN+rVV10", "starting_structure": "a calculated one from the Alexandria database"}, "values": {"filled_shells": {"K 3p": {"electrons_per_atom": 6.0, "centre_eV": -14.42, "lower_mark_eV": -14.5, "upper_mark_eV": -14.2}, "La 5d": {"electrons_per_atom": 1.7, "centre_eV": null, "lower_mark_eV": null, "upper_mark_eV": -2.8}, "La 4f": {"electrons_per_atom": 0.2, "centre_eV": -2.52, "lower_mark_eV": -3.4, "upper_mark_eV": -2.2}, "Ce 5d": {"electrons_per_atom": 1.7, "centre_eV": null, "lower_mark_eV": null, "upper_mark_eV": -2.8}, "Ce 4f": {"electrons_per_atom": 1.2, "centre_eV": -0.3, "lower_mark_eV": -2.5, "upper_mark_eV": 0.0}, "S 3p": {"electrons_per_atom": 4.8, "centre_eV": -2.99, "lower_mark_eV": -3.8, "upper_mark_eV": -2.3}}, "shares_within_0.3_eV_of_the_valence_band_top_percent": {"Ce 4f": 99}, "shares_within_0.3_eV_of_the_conduction_band_bottom_percent": {"Ce 4f": 79, "La 5d": 8, "Ce 5d": 7, "S 3p": 2, "La 4f": 1, "the rest": 4}, "shares_of_the_highest_filled_state_percent": {"Ce 4f": 100}, "shares_of_the_lowest_empty_state_percent": {"Ce 5d": 45, "La 5d": 30, "S 3p": 8, "the rest": 17}, "other_spins_edge_below_the_valence_band_top_eV": 2.05, "other_spins_edge_above_the_conduction_band_bottom_eV": 0.09, "top_and_bottom_have_opposite_spins": false}, "ground_state": {"method": "r²SCAN+rVV10", "program": "our DFT code", "energy_above_hull_meV_per_atom": 0, "magnetic_order": "ferromagnetic", "kind_of_order_is_decided_in_this_method": false}, "notes_on_the_results": {"notes": ["Part of La 5d lies far down, among the s bands, which pull its lower mark down to −12.5 eV, and can pull its centre too, which comes out at −4.28 eV, so neither is given as a value.", "Part of Ce 5d lies far down, among the s bands, which pull its lower mark down to −12.5 eV, and can pull its centre too, which comes out at −4.28 eV, so neither is given as a value.", "The highest energy at which K 3p holds most of the states is −14.28 eV, and the next band begins 1.15 eV above that.", "The remaining notes are on the crystal's structure and ground state.", "The magnetic order is undecided, since the lowest states are too close to rank with confidence.", "The gap depends on the order: in r²SCAN+rVV10 and on the same k-points, another state, with opposed spins and no net moment, has a gap that is 0.07 eV wider.", "Beside the open 4f shell of trivalent Ce, the gap in r²SCAN+rVV10 usually opens at the 4f levels, and one of this size was typically a third of HSE06's in our tests."]}, "run_times": {"this_property": ["Our DFT code, r²SCAN+rVV10 single point with density of states (8 atoms, 140 k-points, 832-point k-mesh for the density of states, spin-polarised): 44 s on 16 vCPUs (AMD EPYC)."]}}